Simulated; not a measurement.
{"formula": "C2H3N5O2", "space_group": "P2_12_12_1", "property": "effective masses", "method": {"name": "r²SCAN+rVV10 without spin–orbit coupling or phonons, as the bare bands' conductivity masses, averaged over each edge's carriers at 300 K", "program": "The DFT code and BoltzTraP2 26.3.1"}, "notes": ["A carrier's mass is the harmonic mean over directions.", "The distance to the next band is the least at one k-point, among the states within 0.1 eV of the edge.", "Coordinates of k are in the reciprocal axes of the conventional cell.", "The remaining notes are on the crystal's structure and ground state.", "In a crystal of molecules, the gap in r²SCAN+rVV10 was typically 35 to 45% narrower than by G₀W₀ in our tests."], "structure": {"cell": {"a": 3.406, "b": 9.293, "c": 13.967}, "sites": [["C", "4a", 0.0615, 0.1982, 0.3955], ["C", "4a", 0.2031, 0.0064, 0.844], ["H", "4a", 0.0215, 0.8102, 0.1044], ["H", "4a", 0.0733, 0.0905, 0.8007], ["H", "4a", 0.1972, 0.8963, 0.4807], ["O", "4a", 0.0533, 0.0245, 0.156], ["O", "4a", 0.1716, 0.793, 0.5827], ["N", "4a", 0.032, 0.1086, 0.4673], ["N", "4a", 0.1606, 0.7931, 0.7375], ["N", "4a", 0.1797, 0.9832, 0.4336], ["N", "4a", 0.2312, 0.1407, 0.1577], ["N", "4a", 0.2225, 0.1309, 0.3179]], "relaxed_in": "r²SCAN+rVV10", "starting_structure": "a measured one from the Crystallography Open Database"}, "values": {"electron_mass_mₑ": 11, "electron_masses_by_direction_mₑ": {"along a": 8.5, "along c": 9.1, "along b": 27}, "electron_density_of_states_mass_mₑ": 13, "effective_density_of_conduction_states_at_300_K_per_cm3": 1.2e+21, "conduction_bottom_at": "near k = (0.42, 0.21, 0)", "distance_to_the_next_conduction_band_eV": 0.0, "hole_mass_mₑ": 10, "hole_masses_by_direction_mₑ": {"along a": 7.7, "along c": 8.2, "along b": 20}, "hole_density_of_states_mass_mₑ": 11, "effective_density_of_valence_states_at_300_K_per_cm3": 9.7e+20, "valence_top_at": "near k = (0.08, 0.04, 0)", "distance_to_the_next_valence_band_eV": 0.0}, "ground_state": {"method": "r²SCAN+rVV10", "program": "dft", "energy_above_hull_meV_per_atom": 576, "magnetic_order": "none"}, "notes_on_the_results": {"notes": ["The remaining notes are on the crystal's structure and ground state.", "Its volume ends 6% smaller than in the measured structure from which it began. The calculation leaves out thermal and zero-point expansion.", "Another structure of this formula, a measured one (COD 4037665) in space group Iba2, made of separate C₂H₃O₂N₅ molecules whose atoms are bonded differently, lies 22 meV per atom below the crystal."], "on_the_method": {"known_error": "We have no test on crystals of molecules or on bands as narrow as its electrons' and holes', whose masses depend strongly on the functional, and whose real carriers often hop as small polarons."}}, "run_times": {"this_property": ["r²SCAN+rVV10 single point with band energies, 6 runs (48 atoms, 20 k-points): from 8 s (bands at 12 k-points) to 82 s (bands at 320 k-points) on 16 vCPUs (AMD EPYC), summing to 3.9 min.", "BoltzTraP2, band interpolation and Boltzmann transport (48 atoms, 9 bands, 164 irreducible k-points): 4 s on 4 vCPUs (AMD EPYC).", "Together these used 62 vCPU-minutes."]}}